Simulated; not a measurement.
{"formula": "C14H11NO4", "space_group": "C2/c", "property": "band gap", "method": {"name": "HSE06, without phonons or spin–orbit coupling, but for the values that name the coupling", "program": "dft", "known_error": ""}, "structure": {"cell": {"a": 12.94, "b": 8.384, "c": 11.205, "beta": 112.86}, "sites": [["C", "8f", 0.0595, 0.2049, 0.0653], ["C", "8f", 0.0663, 0.4564, 0.1935], ["C", "8f", 0.1002, 0.3667, 0.107], ["C", "8f", 0.1071, 0.3869, 0.723], ["C", "8f", 0.1753, 0.4345, 0.0589], ["C", "8f", 0.1785, 0.3224, 0.6706], ["C", "8f", 0.2151, 0.4122, 0.5898], ["H", "4e", 0, 0.2654, 0.25], ["H", "8f", 0.0526, 0.0381, 0.9449], ["H", "8f", 0.0848, 0.3162, 0.79], ["H", "8f", 0.203, 0.3632, -0.0033], ["H", "8f", 0.2073, 0.2007, 0.6953], ["H", "8f", 0.2253, 0.1362, 0.4468], ["O", "8f", 0.0016, 0.1275, 0.1107], ["O", "8f", 0.0888, 0.146, 0.9737], ["N", "4e", 0, 0.3866, 0.25]], "relaxed_in": "r²SCAN+rVV10", "starting_structure": "a measured one from the Crystallography Open Database"}, "values": {"band_gap_eV": 2.89, "gap_type": "direct", "valence_top_at": "Γ", "conduction_bottom_at": "Γ", "least_direct_gap_eV": 2.89, "band_gap_with_spin_orbit_eV": 2.89}, "ground_state": {"method": "r²SCAN+rVV10", "program": "dft", "energy_above_hull_meV_per_atom": 179, "band_gap_eV": 2.23, "magnetic_order": "none"}, "notes_on_the_results": {"notes": ["Spin–orbit coupling doesn't change the gap in r²SCAN on this structure, and so is taken not to change HSE06's.", "The remaining notes are on the crystal's structure and ground state.", "Its volume ends 7% smaller than in the measured structure from which it began. The calculation leaves out thermal and zero-point expansion."]}, "run_times": {"this_property": ["HSE06 single point with band energies (60 atoms, 18 k-points, bands at 4 k-points): 35 s on 32 vCPUs (Intel Xeon).", "r²SCAN single point, 2 runs (60 atoms): 12 s (75 k-points) and 21 s (18 k-points) on 16 vCPUs (Intel Xeon).", "r²SCAN single point with band energies, 2 runs (60 atoms, 18 k-points): 9 s (bands at 5 k-points) and 18 s (bands at 50 k-points) on 16 vCPUs (Intel Xeon).", "r²SCAN+SOC single point with band energies (60 atoms, 18 k-points, with a search for the band edges over many further k-points): 12 s on 16 vCPUs (AMD EPYC).", "Together these used 38 vCPU-minutes.", "Of these, the runs added for a study of the band edges with spin–orbit coupling (methods run: r²SCAN, r²SCAN+SOC) used 19 vCPU-minutes.", "A calculation may also rest on runs that weren't added for it."]}}